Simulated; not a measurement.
{"material": "amorphous In₈₁Zn₁₉ oxide", "family": "amorphous oxide semiconductors", "design": {"base": "In", "second": "Zn", "second_percent": 19, "third": null, "third_percent": 0, "fourth": null, "fourth_percent": 0}, "nominal_atomic_percent": {"In": 33.68, "O": 58.42, "Zn": 7.9}, "method": "One cell of this glass, which learned potentials quenched from the melt and DFT then relaxed. One cell's values scatter about the glass's. Springs kept the hot anions from pairing. So fast a quench leaves more disorder than a real glass has, and the composition may really crystallise or unmix. VASP then calculated the cells in r²SCAN+rVV10 at one k-point, without spin. A cell counts as relaxed if no force is over 0.15 eV/Å. A learned potential proposes how the ions follow a strain or a field, and directions in which it slides are pinned. That can leave one cell's modulus a fifth too high. The moduli are Voigt's averages, an upper bound. Neighbours are counted within 1.32 times the cation's usual distance to its three nearest anions, and their means are over the cations. The mean bond length averages each kind of bond's median. The formation energy is from the elements' crystals and molecules, whose runs had their own cutoff and k-meshes, with no correction. The electrons' responses are plain r²SCAN's. ε∞ is from our DFT code, by perturbation theory on a 3×3×3 mesh, with the cells as VASP had relaxed them. The ions' part of κ is VASP's, with Born charges from a finite field at one k-point. The spectrum is VASP's, of independent electrons on a 3×3×3 mesh, with the empty bands raised by HSE06's shift. Tauc's line is fitted where α is 30,000 to 200,000 per cm, and no gap is given where it ends well below the cells' lowest transitions. The index is at 633 nm, from our DFT code's ε∞, with that spectrum's dispersion.", "check_against_measurements": {"summary": "Against measurements on dense films and bulk glasses of oxides and oxynitrides, this method's mean error, and its root-mean-square error in a change, were: density 1% low and 5% (45 cases); Young's modulus 18% low and 21% (29 cases); index 1% high and 3% (34 cases); dielectric constant κ 3% low and 37% (76 cases); Tauc gap 13% low and 23% (31 cases, and 1 with no value). Over amorphous materials of all sorts, they were 1% high and 2% for 50 bond lengths, and 1% high and 13% for 53 coordination numbers. No formation energy or thermal conductivity was compared. Those cases had ε∞ from VASP's finite field at one k-point, so the index and κ with our DFT code's ε∞ haven't been compared with measurements.", "properties": {"density": {"bar": "met", "least_change_taken_as_resolved": "12%"}, "Young's modulus": {"bar": "missed, with an error in a change of 21% (23% among films), against a bar of 11% and 64% for predicting no change", "least_change_taken_as_resolved": "26%"}, "refractive index": {"bar": "missed, with an error in a change of 4.1% among films, against a bar of 3.5% and 19% for predicting no change", "least_change_taken_as_resolved": "7%"}, "dielectric constant κ": {"bar": "missed, with an error in a change of 37% (45% among films), against a bar of 15% and 90% for predicting no change", "least_change_taken_as_resolved": "57%"}, "mean bond length": {"bar": "missed, with an error in a change of 2.7% among films, against a bar of 2% and 22% for predicting no change", "least_change_taken_as_resolved": "4%"}, "mean coordination number": {"bar": "missed, with an error in a change of 13% (15% among films), against a bar of 10% and 69% for predicting no change", "least_change_taken_as_resolved": "17%"}}}, "atoms_in_the_cell": {"In": 34, "O": 59, "Zn": 8}, "density_g_per_cm3": 6.646, "youngs_modulus_gpa": 105.553, "mean_coordination": 5.333, "mean_bond_length_angstrom": 2.141, "formation_energy_ev_per_atom": -1.709, "static_dielectric_constant": 17.327, "refractive_index": 2.228, "bulk_modulus_gpa": 91.733, "shear_modulus_gpa": 40.342, "electronic_dielectric_constant": 4.584, "hse06_gap_between_levels_at_gamma_ev": 1.652, "failures": [], "structure_from_the_learned_potential": {"cubic_cell_side_angstrom": 11.071, "positions_angstrom": {"In": [[6.237, 8.499, 0.707], [1.147, 4.65, 2.13], [6.867, 2.278, 7.309], [10.844, 2.612, 0.091], [7.693, 0.655, 1.388], [0.607, 9.507, 7.986], [3.774, 3.928, 7.745], [9.187, 7.589, 5.924], [4.399, 10.422, 2.243], [8.863, 9.335, 3.456], [4.05, 1.869, 5.058], [8.651, 7.697, 9.182], [9.178, 6.301, 1.914], [5.628, 2.393, 10.461], [9.219, 0.731, 9.175], [0.865, 2.478, 8.105], [3.632, 0.041, 7.552], [8.82, 4.455, 9.582], [9.932, 0.373, 5.923], [9.676, 9.631, 0.323], [6.592, 5.892, 7.155], [5.89, 5.453, 10.773], [3.271, 8.43, 9.956], [0.844, 5.762, 7.606], [1.695, 0.984, 3.005], [3.037, 0.542, 10.728], [6.197, 10.479, 9.156], [4.427, 3.546, 2.331], [1.236, 8.719, 1.985], [0.439, 6.595, 10.664], [6.99, 1.371, 4.344], [1.393, 3.876, 5.069], [6.376, 6.764, 3.591], [9.178, 4.235, 5.172]], "O": [[2.882, 2.087, 6.912], [4.932, 8.368, 2.398], [7.238, 3.131, 9.176], [2.357, 10.213, 9.274], [2.099, 10.121, 6.634], [0.087, 6.806, 6.07], [6.127, 3.82, 0.972], [8.343, 2.153, 2.681], [5.664, 4.017, 6.91], [8.355, 2.384, 5.761], [2.675, 2.791, 3.755], [6.137, 0.293, 2.739], [0.719, 4.559, 0.044], [1.652, 2.021, 10.129], [9.642, 0.74, 0.178], [1.481, 7.529, 8.902], [7.256, 5.943, 9.275], [8.559, 11.057, 4.461], [5.519, 2.859, 3.947], [10.63, 9.851, 2.177], [5.604, 1.003, 6.106], [1.917, 5.529, 3.864], [4.729, 7.128, 10.82], [10.161, 6.026, 8.975], [4.62, 9.919, 11.014], [5.039, 9.511, 7.664], [4.621, 1.029, 9.105], [10.904, 0.674, 7.755], [5.34, 6.836, 5.693], [7.314, 8.359, 4.638], [9.742, 7.482, 3.8], [3.356, 0.048, 4.061], [10.05, 2.765, 9.245], [2.207, 7.639, 0.539], [4.468, 4.093, 9.764], [6.963, 0.793, 10.597], [4.161, 1.789, 0.948], [7.697, 0.382, 7.883], [0.218, 1.176, 4.487], [2.773, 5.079, 6.296], [7.335, 9.028, 10.104], [9.629, 7.532, 0.085], [10.685, 4.047, 3.777], [3.114, 4.735, 1.211], [8.502, 5.591, 6.463], [1.895, 4.3, 8.684], [4.666, 5.671, 3.135], [0.617, 2.432, 1.927], [10.243, 9.403, 6.367], [7.957, 9.624, 1.59], [2.016, 8.268, 3.8], [7.077, 6.672, 1.415], [9.104, 4.377, 0.647], [0.033, 3.799, 6.615], [9.996, 9.592, 9.322], [2.329, 10.637, 1.544], [7.619, 7.908, 7.361], [0.212, 6.564, 1.869], [8.002, 5.183, 3.485]], "Zn": [[3.721, 5.93, 4.841], [10.168, 2.18, 3.251], [3.767, 6.713, 1.632], [0.607, 6.945, 4.232], [2.379, 9.629, 4.93], [6.114, 8.682, 6.248], [2.569, 3.91, 10.55], [7.74, 3.891, 2.033]]}}, "structure_relaxed_by_dft": {"cubic_cell_side_angstrom": 11.03, "positions_angstrom": {"In": [[6.222, 8.463, 0.707], [1.157, 4.621, 2.127], [6.816, 2.251, 7.303], [10.761, 2.629, 0.106], [7.678, 0.643, 1.385], [0.615, 9.473, 7.935], [3.75, 3.922, 7.72], [9.136, 7.561, 5.906], [4.385, 10.408, 2.212], [8.832, 9.302, 3.457], [4.033, 1.854, 5.03], [8.63, 7.678, 9.149], [9.164, 6.261, 1.91], [5.597, 2.386, 10.438], [9.179, 0.704, 9.146], [0.849, 2.472, 8.088], [3.618, 0.052, 7.502], [8.789, 4.449, 9.515], [9.908, 0.39, 5.903], [9.677, 9.589, 0.342], [6.54, 5.868, 7.144], [5.872, 5.432, 10.742], [3.297, 8.403, 9.848], [0.868, 5.753, 7.552], [1.676, 0.959, 2.988], [3.005, 0.542, 10.679], [6.154, 10.435, 9.147], [4.402, 3.55, 2.342], [1.256, 8.671, 1.965], [0.464, 6.573, 10.604], [6.972, 1.368, 4.336], [1.392, 3.823, 5.063], [6.359, 6.733, 3.596], [9.152, 4.228, 5.176]], "O": [[2.845, 2.101, 6.862], [4.9, 8.349, 2.376], [7.193, 3.137, 9.146], [2.337, 10.186, 9.22], [2.094, 10.092, 6.575], [0.058, 6.758, 6.018], [6.091, 3.798, 0.98], [8.31, 2.146, 2.681], [5.632, 3.988, 6.868], [8.324, 2.369, 5.77], [2.674, 2.776, 3.716], [6.13, 0.28, 2.737], [0.701, 4.549, 0.05], [1.624, 2.018, 10.105], [9.619, 0.73, 0.194], [1.503, 7.507, 8.814], [7.23, 5.934, 9.246], [8.552, 0.007, 4.431], [5.514, 2.849, 3.944], [10.621, 9.823, 2.21], [5.555, 0.957, 6.103], [1.92, 5.479, 3.864], [4.725, 7.114, 10.747], [10.135, 6.018, 8.924], [4.621, 9.9, 10.936], [4.969, 9.433, 7.692], [4.597, 1.061, 9.051], [10.871, 0.657, 7.738], [5.3, 6.819, 5.687], [7.272, 8.347, 4.634], [9.68, 7.437, 3.773], [3.348, 0.04, 4.035], [9.992, 2.744, 9.201], [2.211, 7.628, 0.479], [4.452, 4.088, 9.727], [6.947, 0.802, 10.555], [4.136, 1.765, 0.968], [7.655, 0.353, 7.853], [0.243, 1.226, 4.501], [2.745, 5.091, 6.297], [7.325, 9.002, 10.074], [9.612, 7.493, 0.099], [10.644, 4.057, 3.759], [3.107, 4.734, 1.197], [8.45, 5.563, 6.474], [1.875, 4.288, 8.664], [4.658, 5.65, 3.124], [0.609, 2.418, 1.926], [10.204, 9.372, 6.322], [7.946, 9.574, 1.585], [2.071, 8.173, 3.76], [7.058, 6.636, 1.414], [9.066, 4.345, 0.639], [0.014, 3.782, 6.594], [9.982, 9.541, 9.294], [2.312, 10.586, 1.521], [7.581, 7.892, 7.342], [0.248, 6.552, 1.883], [7.973, 5.162, 3.495]], "Zn": [[3.67, 5.961, 4.815], [10.124, 2.193, 3.25], [3.749, 6.702, 1.623], [0.588, 6.895, 4.181], [2.407, 9.54, 4.893], [6.07, 8.659, 6.252], [2.555, 3.892, 10.514], [7.692, 3.873, 2.045]]}}, "run_times": ["melt and quench on the learned potential PET-MAD-S 1.6, 3 runs (101 atoms): 2,633 to 3,826 s each on 16 vCPUs (Intel Xeon).", "r²SCAN response to a field in our DFT code, 4 runs (101 atoms): 28 to 34 s each on one H100."]}